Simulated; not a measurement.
{"formula": "Cs5RbF6", "space_group": "C2/m", "property": "refractive index and optical absorption", "method": {"name": "r²SCAN by independent particles, moved to HSE06's gap, without excitons, local fields, phonons or spin–orbit coupling", "program": "dft", "known_error": "In our tests on 54 crystals with direct gaps over 1.2 eV, it missed the refractive index measured below the gap by 3% on average, while Abbe numbers were about a quarter too high, and absorption near the edge was often only half the measured."}, "notes": ["The onsets rest on HSE06's gap, which is too narrow in such halides, and leave out excitons, which lower a real edge and so take back part of that error. In our tests on five, that gap lay from 1.5 eV under the measured edge of absorption to 0.3 above it.", "The remaining notes are on the crystal's structure and ground state.", "The gap of a halide in r²SCAN is typically 25 to 35% too narrow, by our tests."], "values": {"refractive_index_at_long_wavelengths": 1.51, "electronic_permittivity": 2.28, "refractive_index_at_589_nm": 1.52, "birefringence_at_long_wavelengths": 0.0, "birefringence_at_589_nm": 0.0, "abbe_number": 77, "onset_of_direct_absorption_at_1_per_μm_eV": 7.66, "onset_above_band_gap_eV": 0.37, "onset_of_direct_absorption_at_10_per_μm_eV": 8.42, "direct_absorption_at_589_nm_per_μm": 0, "efficiency_of_an_ideal_solar_cell_0.5_μm_thick_by_direct_absorption_percent": 0.0}, "structure": {"cell": {"a": 7.291, "b": 12.625, "c": 7.285, "beta": 109.5}, "sites": [["Cs", "2a", 0, 0, 0], ["Cs", "4g", 0, 0.3328, 0], ["Cs", "4h", 0, 0.1666, 0.5], ["Rb", "2d", 0, 0.5, 0.5], ["F", "4i", 0.2604, 0, 0.7447], ["F", "8j", 0.2418, 0.3394, 0.7437]], "relaxed_in": "r²SCAN", "starting_structure": "a calculated one from the Alexandria database"}, "ground_state": {"method": "r²SCAN", "program": "dft", "energy_above_hull_meV_per_atom": 4, "magnetic_order": "none"}, "notes_on_the_results": {"notes": ["Every transition is moved up by 1.14 eV, which makes the least direct gap 7.35 eV, as in HSE06. The band gap in HSE06 is 7.29 eV, and without phonons nothing is absorbed between the two.", "The transition across r²SCAN's least direct gap, at Γ, is forbidden or nearly so: its Kane energy 2|p|²/m is under 0.01 eV. The first transition at that point whose mean Kane energy is 1 eV or more lies 0.31 eV higher.", "Direct absorption that is under 1 per μm, but can still matter in a thick piece, begins at the least direct gap of 7.35 eV.", "The polarisations' onsets lie close together: their spread, from where one reaches 1 per μm to where all do, is 0.01 eV.", "Up to 14 eV, the mean ε₂, smoothed by 0.1 eV, has a peak of 1.7 at 11.6 eV."]}, "run_times": {"this_property": ["HSE06 single point with band energies (12 atoms, 3×3×3 k-mesh, bands at 8 k-points): 17 s on 16 vCPUs (Intel Xeon).", "r²SCAN single point with independent-particle optics (12 atoms, 4×4×4 k-mesh, 110 bands, k·p interpolation between the k-points): 2.0 min on 4 vCPUs (Intel Xeon).", "r²SCAN single point with independent-particle optics (12 atoms, 4×4×4 k-mesh, 1 k-point for the optics, 36 empty bands): 34 s on 4 vCPUs (Intel Xeon).", "Together these used 15 vCPU-minutes."]}}